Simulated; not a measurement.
{"formula": "Al2Se2S", "space_group": "C2/m", "property": "phonon spectrum", "method": {"name": "harmonic phonons by finite displacements in r²SCAN+rVV10", "program": "The DFT code for the forces and phonopy 4.13 for the interpolation, with our own scripts for the force constants and sums", "known_error": "In our tests of r²SCAN on insulators without moments, the highest optical frequency at Γ, without any longitudinal shift, was typically 1.3% from the measured one (91 crystals) and the entropy at 298 K 1.2% (62), with nine in ten within about 6 and 4%, but one soft polar mode was 30% too low."}, "notes": ["The force constants are from frozen waves at 6 distinct wavevectors, on a superlattice that is at least 7 Å across.", "The LO–TO splitting is from Born charges and ε∞ found by perturbation theory with r²SCAN.", "The optical frequencies at Γ are without the shift of the longitudinal modes.", "The sums over the modes are given whether or not the crystal survives to each temperature, and leave out anharmonicity and thermal expansion.", "An instability between the calculated wavevectors could be missed, as could a weak one to a uniform strain.", "The Debye temperature is that of a Debye spectrum with the same mean frequency, and can lie far from the usual one, which rests on the sound waves.", "The dispersion's lines are in the reciprocal axes of the conventional cell, and run from Γ up to the wave that doubles the primitive cell. A point with * is interpolated, which is least sure for the lowest branches, and can make a real mode imaginary. At ζ = 0 the longitudinal modes have their shift for that direction. On a superlattice under 10 Å across, a low mode with * can be off by half or more, as one was in our test of HfVGe.", "Wavevectors q are in the reciprocal axes of the conventional cell.", "The remaining notes are on the crystal's structure and ground state.", "The gap in r²SCAN+rVV10 is typically 20 to 30% too narrow, by our tests."], "caution": "Some of these results are doubtful; see the notes after them.", "structure": {"cell": {"a": 19.675, "b": 3.666, "c": 6.293, "beta": 89.26}, "sites": [["Al", "4i", 0.1229, 0, 0.4085], ["Al", "4i", 0.333, 0, 0.0154], ["Se", "4i", 0.1133, 0, 0.7786], ["Se", "4i", 0.4343, 0, 0.7489], ["S", "4i", 0.2192, 0, 0.1977]], "relaxed_in": "r²SCAN+rVV10", "starting_structure": "a calculated one from the Alexandria database"}, "values": {"has_imaginary_modes": null, "highest_frequency_cm-1": 489, "optical_frequencies_at_gamma_cm-1": [41, 60, 93, 97, 100, 101, 107, 126, 127, 142, 144, 209, 224, 231, 237, 276, 279, 285, 288, 335, 341, 342, 348, 404, 418, 455, 456], "highest_longitudinal_frequency_at_gamma_cm-1": 489, "frequencies_at_zone_boundary_cm-1": {"q = (1, 0, 0)": [14, 22, 39, 39, 56, 90, 93, 99, 103, 106, 125, 127, 142, 144, 210, 224, 237, 237, 276, 279, 287, 290, 331, 341, 342, 350, 421, 433, 456, 470], "q = (0, 0, 1/2)": [37, 52, 72, 72, 83, 87, 94, 99, 111, 113, 130, 134, 143, 147, 195, 218, 231, 239, 276, 278, 281, 284, 339, 339, 363, 389, 393, 428, 442, 483], "q = (1, 0, 1/2)": [47, 56, 67, 80, 85, 86, 91, 94, 112, 113, 130, 134, 142, 145, 192, 219, 234, 240, 276, 278, 282, 285, 339, 339, 369, 372, 391, 428, 446, 476], "q = (1/2, 1/2, 0)": [85, 87, 109, 111, 119, 120, 126, 128, 139, 140, 157, 159, 205, 205, 217, 220, 232, 233, 256, 256, 272, 274, 339, 341, 375, 376, 389, 396, 421, 421], "q = (1/2, 1/2, 1/2)": [86, 87, 96, 97, 112, 114, 123, 127, 134, 136, 152, 154, 200, 200, 214, 215, 228, 228, 259, 259, 294, 294, 332, 334, 357, 357, 403, 404, 447, 448]}, "dispersion_cm-1": {"(ζ, 0, 0)": {"ζ = 0": [0, 0, 0, 41, 60, 93, 97, 100, 101, 107, 126, 127, 142, 144, 209, 224, 236, 237, 276, 279, 288, 290, 335, 341, 342, 348, 418, 439, 456, 471], "ζ = 1/2*": [9, 15, 26, 41, 58, 92, 95, 99, 102, 107, 126, 127, 142, 144, 210, 224, 236, 237, 276, 279, 288, 290, 333, 341, 342, 349, 420, 436, 456, 471], "ζ = 1": [14, 22, 39, 39, 56, 90, 93, 99, 103, 106, 125, 127, 142, 144, 210, 224, 237, 237, 276, 279, 287, 290, 331, 341, 342, 350, 421, 433, 456, 470]}, "(0, ζ, 0)": {"ζ = 0": [0, 0, 0, 41, 60, 93, 97, 100, 101, 108, 127, 135, 142, 144, 209, 224, 231, 237, 279, 285, 288, 308, 335, 342, 348, 403, 404, 418, 455, 456], "ζ = 1/2*": [86, 86, 110, 110, 118, 120, 126, 128, 139, 140, 156, 160, 205, 205, 217, 220, 232, 233, 256, 256, 272, 274, 339, 341, 375, 375, 390, 396, 421, 422], "ζ = 1": [14, 22, 39, 39, 56, 90, 93, 99, 103, 106, 125, 127, 142, 144, 210, 224, 237, 237, 276, 279, 287, 290, 331, 341, 342, 350, 421, 433, 456, 470]}, "(0, 0, ζ)": {"ζ = 0": [0, 0, 0, 41, 60, 93, 97, 100, 101, 107, 126, 127, 144, 145, 209, 226, 237, 238, 276, 279, 285, 288, 341, 342, 348, 393, 404, 418, 456, 480], "ζ = 1/4*": [22, 34, 67, 70, 71, 79, 93, 97, 103, 104, 128, 131, 139, 156, 201, 223, 232, 244, 276, 276, 278, 290, 340, 341, 355, 393, 396, 427, 445, 483], "ζ = 1/2": [37, 52, 72, 72, 83, 87, 94, 99, 111, 113, 130, 134, 143, 147, 195, 218, 231, 239, 276, 278, 281, 284, 339, 339, 363, 389, 393, 428, 442, 483]}}, "density_of_states": {"bin_width_cm-1": 25, "percent_of_modes": [0, 2, 4, 11, 11, 9, 5, 3, 8, 6, 4, 7, 3, 6, 5, 6, 3, 5, 2, 0]}, "mean_frequency_cm-1": 224, "mean_frequency_by_element_cm-1": {"Al": 291, "Se": 152, "S": 235}, "debye_temperature_of_the_mean_frequency_K": 430, "widest_gap_cm-1": 7, "branch_groups": [{"branches": 18, "range_cm-1": [0, 248], "kinetic_energy_percent": {"Se": 55, "Al": 23, "S": 22}}, {"branches": 12, "range_cm-1": [255, 489], "kinetic_energy_percent": {"Al": 66, "S": 17, "Se": 17}}], "zero_point_energy_meV_per_atom": 41.7, "vibrational_free_energy_meV_per_atom": {"50 K": 41, "100 K": 38, "200 K": 23, "298 K": -3, "600 K": -121, "1000 K": -336}, "vibrational_entropy_J_per_K_mol_atoms": {"50 K": 2.9, "100 K": 9.1, "200 K": 20.4, "298 K": 28.8, "600 K": 45.1, "1000 K": 57.6}, "isochoric_heat_capacity_J_per_K_mol_atoms": {"50 K": 5.7, "100 K": 12.6, "200 K": 19.6, "298 K": 22.2, "600 K": 24.2, "1000 K": 24.7}, "isochoric_specific_heat_at_298_K_J_per_g_K": 0.455, "mean_on_site_force_constant_N_per_m": {"Al": 155, "Se": 146, "S": 124}, "rms_displacement_along_one_axis_at_298_K_Å": null, "rms_displacement_along_one_axis_at_0_K_Å": null, "rms_displacement_by_axis_at_298_K_Å": null}, "ground_state": {"method": "r²SCAN+rVV10", "program": "dft", "energy_above_hull_meV_per_atom": 58, "magnetic_order": "none"}, "notes_on_the_results": {"notes": ["The zone's boundary is listed only where a wave doubles the cell. The softest mode there has 64% of its kinetic energy on Se, 23% on Al and 14% on S, and moves the atoms mostly along c.", "A mode at Γ or on the zone's boundary is too soft, beside the calculation's noise, to be sure of its frequency or that it's real, so the displacements are unsettled and may be far off, and the sums at 50 to 200 K are less sure than the rest."]}, "run_times": {"this_property": ["r²SCAN+rVV10 single point (10 atoms, 160 k-points): 26 s on 4 vCPUs (Intel Xeon).", "r²SCAN+rVV10 single point, 82 runs: from 7 s (10 atoms, 160 k-points) to 64 s (20 atoms, 80 k-points) on 16 vCPUs, summing to 24 min.", "r²SCAN DFPT permittivity and Born charges with their ground state (10 atoms, 60 k-points, further k-points of its own for the field's response): 14 s on 16 vCPUs (AMD EPYC).", "phonopy, phonon spectrum and thermal properties from given force constants (10 atoms): 3 s on 4 vCPUs (Intel Xeon).", "phonopy, phonon density of states from given force constants (10 atoms): 2 s on 4 vCPUs (Intel Xeon).", "phonopy, phonon dispersion from given force constants (10 atoms): 1 s on 4 vCPUs (Intel Xeon).", "Together these used 6.6 vCPU-hours."]}}